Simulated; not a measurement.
{"title": "Au dissolved in TiN", "series": ["Au in conducting nitrides, between the sites", "Au in conducting nitrides, on a metal's site", "Au in conducting nitrides, on a non-metal's site", "Guests in TiN, between the sites", "Guests in TiN, on the N site", "Guests in TiN, on the Ti site"], "method": "Plane-wave PAW DFT in our DFT code, in a neutral periodic cell of the ideal crystal, of fixed size, at 0 K, with no zero-point energy or spin–orbit coupling. The learned potential PET-OMat-S 1.0 proposed starting structures, and gives none of the values. r²SCAN relaxed them with quicker settings: a 2×2×2 k-mesh, a smearing of 0.2 eV, coarser grids, larger cores for a host's late metals, and plane waves that fade out around 390 eV. r²SCAN's energies are single points at those structures, on a 6×6×6 mesh (interpolated from a coarser one) with that cutoff at 510 eV and a search for lower electronic and magnetic states, and are extrapolated from a smearing of 0.1 eV to none. PBEsol, RPBE and optB86b-vdW gave single points on the coarse mesh, with spin only where r²SCAN has moments and with those structures stretched to each one's own lattice, and take r²SCAN's correction for the mesh.", "definitions": "A solution energy is that of putting one guest atom in the crystal, and is positive where that costs energy. The guest comes from face-centred cubic Au. A removed host atom goes to a reservoir at either of two limits. Each is where the host meets that pure element (hexagonal close-packed Ti; N₂ gas) or, if that comes first, where the other element's vacancies cost nothing. Each method has its own limits, which are named as in r²SCAN. These are outer bounds, which ignore antisites, the host's other compounds and any that the guest would form. A relaxation volume is by how much the defect would swell a free crystal, from the cell's pressure. The strain energy is roughly what that swelling would take off the solution energy, and hasn't been taken off. A route's highest saddle includes the making of any vacancy, and so is its activation energy in equilibrium, along its easiest direction. Routes and sites that aren't listed aren't compared, and may be lower.", "known_errors": "These solution energies haven't been checked against measurements. Interstitials' barriers in compounds haven't been checked against measurements. In compounds, activation energies were on average 51% off the measured ones, and 9 of 10 were too high. That misses our mark for the values. In tests, a final mesh 1.6 times as dense moved 9 solution energies by 0.03 eV on average (0.9% of their size, and 0.06 eV at most). Cells of twice the size moved 15 solution energies by 0.05 eV on average (1.4% of their size, and 0.19 eV at most). VASP in our DFT code's place moved 9 solution energies by 0.01 eV on average (0.3% of their size, and 0.03 eV at most).", "host": {"name": "TiN", "structure": "rock salt", "space_group": "Fm-3m (225)", "r²SCAN lattice constants, Å": [4.232, 4.232, 4.232], "r²SCAN bulk modulus, GPa": 296, "supercell": "128 sites, at least 11.97 Å from their images", "formation energy, eV per atom": {"r²SCAN": -1.95, "PBEsol": -1.93, "RPBE": -1.52, "optB86b-vdW": -1.94}, "r²SCAN mean Bader charges, e": {"Ti": 1.83, "N": -1.83}, "r²SCAN chemical potentials, in eV from the pure elements'": {"Ti-rich (where N vacancies cost nothing)": {"Ti": -0.89, "N": -3.01}, "N-rich (where Ti vacancies cost nothing)": {"Ti": -3.11, "N": -0.8}}}, "sites": {"on the Ti site": {"solution energy, eV": {"against pure Ti": {"r²SCAN": 8.46, "PBEsol": 8.51, "RPBE": 7.93, "optB86b-vdW": 8.38}, "Ti-rich (where N vacancies cost nothing)": {"r²SCAN": 7.57, "PBEsol": 7.42, "RPBE": 6.94, "optB86b-vdW": 7.44}, "N-rich (where Ti vacancies cost nothing)": {"r²SCAN": 5.35, "PBEsol": 4.88, "RPBE": 5.18, "optB86b-vdW": 4.92}}, "agreement": "r²SCAN, PBEsol, RPBE and optB86b-vdW put its value against pure Ti from 7.93 to 8.51 eV, a spread of 7% of r²SCAN's value.", "in r²SCAN": {"guest's nearest atoms' distances, Å": {"N": [2.21, 2.22, 2.29, 2.32, 2.39, 2.4], "Ti": [2.86]}, "guest's Bader charge, e": 0.36, "guest's Bader volume, Å³": 14.8, "guest's moment, μB": 0.0, "relaxation volume, Å³": 7.8, "those distances in the perfect crystal, Å": {"N": [2.12, 2.12, 2.12, 2.12, 2.12, 2.12]}, "guest's distance from the site, Å": 0.16, "largest move of a host atom, Å": 0.21, "strain energy of the fixed cell, eV": 0.05, "atoms around the guest (x y z from it, Å)": "N -0.03 -2.20 -0.13; N -0.02 0.15 2.22; N 2.28 0.14 -0.12; N -2.31 0.13 -0.12; N -0.02 0.13 -2.38; N -0.02 2.40 -0.12; Ti -0.02 -2.01 2.03; Ti 2.11 -2.00 -0.11; Ti 2.11 0.12 2.01; Ti -2.14 -1.99 -0.11; Ti -2.14 0.13 2.01; Ti -0.02 -1.99 -2.23; Ti -0.02 2.24 2.00; Ti 2.09 0.13 -2.22; Ti 2.09 2.24 -0.11; Ti -2.13 0.13 -2.22; Ti -2.13 2.24 -0.11; Ti -0.02 2.23 -2.22"}}, "on the N site": {"solution energy, eV": {"against pure N": {"r²SCAN": 8.45, "PBEsol": 8.19, "RPBE": 7.29, "optB86b-vdW": 8.1}, "Ti-rich (where N vacancies cost nothing)": {"r²SCAN": 5.44, "PBEsol": 5.42, "RPBE": 5.24, "optB86b-vdW": 5.17}, "N-rich (where Ti vacancies cost nothing)": {"r²SCAN": 7.65, "PBEsol": 7.96, "RPBE": 7.01, "optB86b-vdW": 7.69}}, "agreement": "r²SCAN, PBEsol, RPBE and optB86b-vdW put its value against pure N from 7.29 to 8.45 eV, a spread of 14% of r²SCAN's value.", "in r²SCAN": {"guest's nearest atoms' distances, Å": {"Ti": [2.4, 2.4, 2.4, 2.4, 2.4, 2.4], "N": [3.01, 3.01, 3.01, 3.01, 3.01, 3.01, 3.02, 3.02, 3.02, 3.02, 3.02, 3.02]}, "guest's Bader charge, e": -1.0, "guest's Bader volume, Å³": 18.2, "guest's moment, μB": 0.0, "relaxation volume, Å³": 17.3, "those distances in the perfect crystal, Å": {"Ti": [2.12, 2.12, 2.12, 2.12, 2.12, 2.12]}, "guest's distance from the site, Å": 0.0, "largest move of a host atom, Å": 0.28, "strain energy of the fixed cell, eV": 0.23, "atoms around the guest (x y z from it, Å)": "Ti 0.00 0.00 -2.40; Ti 0.00 2.40 0.00; Ti -2.40 0.00 0.00; Ti 0.00 0.00 2.40; Ti 2.40 0.00 0.00; Ti 0.00 -2.40 0.00; N -2.13 0.00 -2.13; N 2.13 2.13 0.00; N -2.13 -2.13 0.00; N 0.00 2.13 2.13; N 0.00 -2.13 -2.13; N 2.13 0.00 2.13; N -2.13 2.13 0.00; N 0.00 2.13 -2.13; N 2.13 0.00 -2.13; N -2.13 0.00 2.13; N 2.13 -2.13 0.00; N 0.00 -2.13 2.13"}}, "added, as an interstitial": {"solution energy, eV": {"r²SCAN": 12.39, "PBEsol": 12.11, "RPBE": 11.42, "optB86b-vdW": 11.94}, "agreement": "r²SCAN, PBEsol, RPBE and optB86b-vdW put it from 11.42 to 12.39 eV, a spread of 8% of r²SCAN's value.", "in r²SCAN": {"form": "The guest is on a site of N, 0.16 Å from its centre. Empty or shared site: N (2.8 Å from the guest). An atom of N (2.9 Å from the guest) lies off the sites, 1.32 Å from an atom of N. An atom of N (2.9 Å from the guest) lies off the sites, 1.32 Å from an atom of N.", "guest's nearest atoms' distances, Å": {"Ti": [2.38, 2.38, 2.41, 2.41, 2.48, 2.48], "N": [2.9, 2.9, 2.96, 2.96, 2.96, 2.96]}, "guest's Bader charge, e": -1.03, "guest's Bader volume, Å³": 18.6, "guest's moment, μB": 0.0, "relaxation volume, Å³": 28.4, "atoms around the guest (x y z from it, Å)": "Ti 2.37 0.12 0.12; Ti -2.37 0.12 0.12; Ti -0.01 0.39 -2.38; Ti -0.01 -2.38 0.39; Ti 0.00 0.15 2.48; Ti 0.00 2.48 0.15; N 0.00 -2.46 -1.53; N 0.00 -1.53 -2.46; N 2.14 0.16 -2.04; N 2.14 -2.04 0.17; N -2.14 0.16 -2.04; N -2.14 -2.04 0.16; N 2.13 2.24 0.11; N 2.13 0.11 2.24; N 0.00 2.35 -2.02; N 0.00 -2.02 2.35; N -2.13 2.25 0.12; N -2.13 0.12 2.25; N 0.00 2.23 2.23; Ti -2.03 -1.98 -1.98; Ti 2.03 -1.98 -1.98", "strain energy of the fixed cell, eV": 0.61}}}, "compared": {"Ti-rich (where N vacancies cost nothing)": {"lowest of these sites": {"r²SCAN": "N site", "PBEsol": "N site", "RPBE": "N site", "optB86b-vdW": "N site"}, "each route's highest saddle over the guest on its lowest site, or in a pair with a vacancy where that lies lower, eV": {"as an interstitial": {"r²SCAN": 8.44, "PBEsol": 8.38, "RPBE": 7.74, "optB86b-vdW": 8.42}, "by N vacancies": {"r²SCAN": 3.51, "PBEsol": 3.49, "RPBE": 3.09, "optB86b-vdW": 3.44}}, "such a pair's depth under the lowest site, with its vacancy paid for and with no clusters, eV": {"on N sites": {"r²SCAN": 0.04, "PBEsol": 0.05, "RPBE": 0.04, "optB86b-vdW": 0.04}}, "lowest of these routes": {"r²SCAN": "by N vacancies", "PBEsol": "by N vacancies", "RPBE": "by N vacancies", "optB86b-vdW": "by N vacancies"}}, "N-rich (where Ti vacancies cost nothing)": {"lowest of these sites": {"r²SCAN": "Ti site", "PBEsol": "Ti site", "RPBE": "Ti site", "optB86b-vdW": "Ti site"}, "each route's highest saddle over the guest on its lowest site, eV": {"as an interstitial": {"r²SCAN": 8.48, "PBEsol": 8.87, "RPBE": 7.77, "optB86b-vdW": 8.63}, "by N vacancies": {"r²SCAN": 7.99, "PBEsol": 9.06, "RPBE": 6.65, "optB86b-vdW": 8.68}}, "lowest of these routes": {"r²SCAN": "by N vacancies", "PBEsol": "as an interstitial", "RPBE": "by N vacancies", "optB86b-vdW": "as an interstitial"}}}, "run_times": ["r²SCAN relaxation of the perfect supercell, in our DFT code (128 atoms): 56 s on 16 vCPUs (AMD EPYC).", "r²SCAN single points at the full cutoff, on the fine mesh with a search for lower electronic states, and on the coarse mesh, in our DFT code, 7 runs (128 to 129 atoms): 344 to 2,275 s each on 32 vCPUs (AMD EPYC, Intel Xeon).", "single points in PBEsol, RPBE, optB86b-vdW, in our DFT code, 4 runs (128 to 129 atoms): 128 to 553 s each on 8 vCPUs (AMD EPYC, Intel Xeon).", "relaxations of a reference crystal or molecule in each functional, in our DFT code, 8 runs (1 to 2 atoms): 6 to 22 s each on 8 vCPUs (AMD EPYC, Intel Xeon).", "a search for single sites' forms with the learned potential PET-OMat-S 1.0, which only proposes structures, 2 runs (128 atoms): 44 to 68 s each on 4 vCPUs (AMD EPYC).", "r²SCAN relaxations of one site, in our DFT code, 2 runs (128 atoms): 62 to 87 s each on 8 vCPUs (AMD EPYC).", "a search for forms and paths with the learned potential PET-OMat-S 1.0, which only proposes structures (129 atoms): 1,433 s on 8 vCPUs (Intel Xeon).", "a stretch of the search for the lowest path, which is many r²SCAN relaxations and elastic bands, in our DFT code, 4 runs (129 atoms): 2,330 to 3,154 s each on 16 vCPUs (Intel Xeon)."]}